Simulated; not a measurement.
{"material": "Pm-3m Ti₃AlC(100) on I4₁md TaAs(001)", "family": "joints between two conductors", "design": {"substrate": "TaAs", "film": "Ti3AlC", "fit": 1}, "method": "One abrupt interface between two stoichiometric slabs in vacuum, at 0 K, with the film strained to the substrate. Indices are on the axes of each space group's standard setting. Each crystal was relaxed beforehand in r²SCAN+rVV10 in VASP. The learned potential PET-MAD ranked its faces and endings, and with D3 chose the arrangement, and but for magnetic metals and some other magnets set the film's thinning and inner displacements and each slab's far face, which DFT holds as they are. On earlier builds of our DFT code (PAW, 480 eV, dipole correction), r²SCAN+rVV10 first relaxed up to 6 Å on each side of the interface, and the same atoms of each slab alone, for up to three pairs of endings. The reported pair is the one that then had the highest work of separation less the cost of its two cuts, which is the potential's less what the bare slabs gain in DFT. The (001) of TaAs is cut with its metal outermost. Wherever its bare slab's outer plane isn't yet wholly of As, the method starts that slab again with its outer bilayer slid and turned over, so that each Ta lies over an atom of As in the next bilayer, and each As over one of Ta. The film is then joined to the substrate again. PET-MAD, with D3, tries 48 placings of the two relaxed slabs as rigid bodies, and r²SCAN+rVV10 relaxes the best. That cell ends 0.69 J/m² above the first, so the first is reported. In the reported joined cell, TaAs's outer plane is still wholly of Ta. The other bare slab is the search's own, and may not be its lowest.", "check_against_measurements": {"summary": "The works were compared with published values for 30 pairs. The 6 pairs of solid elements, whose values rest on estimated surface energies, were 0.27 J/m² off (root mean square), but the 24 of a metal on a carbide, nitride or boride, mostly measured as liquid drops and then raised by 28% (the median by which the solid metals' calculated surface energies exceed their liquids' measured surface tensions), were 1.3 J/m² too high on average, and their differences hardly beat predicting none (1.15 against 1.26 J/m²). The work functions of 41 faces, nearly all of elements, were 0.31 eV off, and 0.11 eV too low on average. Works between other compounds, and the distance, are unchecked. About a fifth of the library was added after this comparison: most of its magnets, ordered alloys and semimetals, every crystal of over 24 atoms, and those with Pr, Nd or a noble gas.", "properties": {"work of separation": {"bar": "missed, with an error in a change of 1.18 J/m², against a bar of 0.45 and 1.44 for predicting no change", "least_change_taken_as_resolved": "1.45 J/m²"}, "contact potential": {"bar": "missed, with an error in a change of 0.41 eV, against a bar of 0.30 and 0.82 for predicting no change", "least_change_taken_as_resolved": "0.45 eV"}}}, "warnings": ["Nothing tests how far the two crystals would react in time, or whether this interface could be grown. Other faces, endings or oxygen contents can give very different values."], "caution": "Some of these results are doubtful; see the notes after them.", "substrate": {"formula": "TaAs", "space_group": "I4_1md", "lattice_lengths_A": [3.437, 3.437, 11.67], "face": "(001)", "cells_in_the_ending": 1, "outer_planes_before_relaxing": "Ta, As at 1.0 Å, Ta at 2.9 Å", "on_the_relaxed_bare_face": "each element's outermost atom lies at a depth of 0.0 Å for As and 1.1 Å for Ta", "bare_work_function_eV": 4.33}, "film": {"formula": "Ti3AlC", "space_group": "Pm-3m", "lattice_lengths_A": [4.163, 4.163, 4.163], "face": "(100)", "cells_in_the_ending": 1, "outer_planes_before_relaxing": "Ti₂C, TiAl at 2.1 Å", "on_the_relaxed_bare_face": "each element's outermost atom lies at a depth of 0.0 Å for C, 0.3 Å for Ti and 2.2 Å for Al", "note": "The lattice lengths are the unstrained crystal's, and the bare levels the strained film's.", "bare_work_function_eV": 4.39}, "fit": "5 cells of Ti₃AlC(100) on 8 of TaAs(001), with [02-1] along [1-10], in 94.5 Å² and 139 atoms; the film is strained by +4.5% and +4.5% in the plane and −2.2% along its normal", "values": {"work_of_separation_J_per_m2": 2.67, "shortest_distance_across_A": 2.1, "contact_potential_eV": 0.07}, "standard_errors": {}, "definitions": {"work_of_separation_J_per_m2": "The energy to part the interface into two relaxed slabs, with the film still strained.", "shortest_distance_across_A": "The shortest distance between an atom of the substrate and one of the film.", "contact_potential_eV": "The film's work function less the substrate's, on the bare faces that join."}, "search": ["the learned potential PET-MAD, with D3's dispersion, relaxed 32 placings of 2 pairs of endings, and has a work of separation of 5.04 J/m² for this one, against its own bare slabs", "TaAs ends, before relaxing and in one cell of its face, in Ta, As at 1.0 Å, Ta at 2.9 Å", "Ti₃AlC ends, before relaxing and in one cell of its face, in Ti₂C, TiAl at 2.1 Å"], "other_endings": ["ranked 0.89 J/m² behind, before the first pair was started again, was the pair with Ti₃AlC ending in TiAl, Ti₂C at 2.1 Å", "only the first pair of endings was started again, so the others' values aren't given"], "bonding": "shortest distance across 2.10 Å (C–Ta, the film's atom first); contacts within 1.17 times their covalent radii and 0.7 Å of both atoms' shortest: C–Ta 9.5 per nm² at 2.10–2.28 Å, Ti–Ta 10.6 per nm² at 2.69–2.90 Å, Ti–As 8.5 per nm² at 2.70–2.83 Å", "structure": {"cell_A": [[6.875, 6.875, 0.0], [-6.875, 6.875, 0.0], [0.0, 0.0, 34.56]], "symbols": "As Ta As Ta As Ta As Ta As Ta As Ta As Ta As Ta As Ta As Ta As Ta As Ta As Ta As Ta As Ta As Ta As Ta As Ta As Ta As Ta As Ta As Ta As Ta As Ta As Ta As Ta As Ta As Ta As Ta As Ta As Ta As Ta Ti Al Ti Ti C Ti Al Ti Ti C Ti Al Ti Ti C Ti Al Ti Ti C Ti Al Ti Ti C Ti Al Ti Ti C Ti Al Ti Ti C Ti Al Ti Ti C Ti Al Ti Ti C Ti Al Ti Ti C Ti Al Ti Ti C Ti Al Ti Ti C Ti Al Ti Ti C Ti Al Ti Ti C Ti Al Ti Ti C", "substrate_atoms": 64, "positions_from_the_learned_potential_A": [[-3.43, 5.15, 6.53], [-1.71, 6.86, 7.48], [-3.43, 3.44, 9.49], [-1.72, 5.15, 10.47], [-1.74, 3.46, 12.41], [0.02, 5.16, 13.33], [-1.65, 5.28, 15.27], [0.21, 6.91, 16.33], [-3.43, 8.58, 6.53], [-1.71, 10.3, 7.48], [-3.43, 6.87, 9.49], [-1.72, 8.59, 10.47], [-1.71, 6.88, 12.41], [0.03, 8.6, 13.37], [-1.62, 8.54, 15.32], [0.0, 10.32, 16.36], [0.0, 1.71, 6.53], [1.73, 3.43, 7.48], [-6.87, 6.87, 9.49], [-5.15, 8.59, 10.47], [-5.16, 6.87, 12.41], [-3.43, 8.56, 13.39], [-5.22, 8.48, 15.27], [-3.42, 10.12, 16.33], [0.0, 5.15, 6.53], [1.73, 6.86, 7.48], [0.0, 3.44, 9.49], [1.72, 5.15, 10.47], [1.74, 3.42, 12.41], [3.45, 5.14, 13.34], [1.8, 5.11, 15.26], [3.44, 6.88, 16.3], [0.0, 8.58, 6.53], [1.73, 10.3, 7.48], [0.0, 6.87, 9.49], [1.72, 8.59, 10.47], [1.73, 6.88, 12.41], [3.43, 8.61, 13.34], [1.77, 8.72, 15.31], [-3.45, 3.64, 16.33], [0.0, 12.02, 6.53], [-5.15, 6.86, 7.48], [0.0, 10.31, 9.49], [-5.15, 5.15, 10.47], [1.72, 10.33, 12.42], [-3.45, 5.18, 13.39], [1.62, 12.09, 15.32], [-3.43, 6.88, 16.33], [3.44, 5.15, 6.53], [5.16, 6.86, 7.48], [-3.43, 10.31, 9.49], [-1.72, 12.03, 10.47], [-1.71, 10.29, 12.42], [-0.02, 12.03, 13.37], [-1.77, 11.92, 15.31], [6.66, 6.85, 16.33], [3.44, 8.58, 6.53], [-1.71, 3.43, 7.48], [3.44, 6.87, 9.49], [-1.72, 1.72, 10.47], [5.15, 6.87, 12.41], [-0.02, 1.71, 13.34], [5.08, 8.65, 15.26], [0.0, 3.44, 15.94], [1.38, 7.56, 28.03], [0.01, 10.31, 27.89], [2.07, 9.63, 26.05], [-0.68, 8.25, 26.05], [1.38, 7.56, 26.09], [1.39, 7.56, 24.04], [0.01, 10.32, 24.04], [2.01, 9.55, 21.9], [-0.76, 8.31, 21.9], [1.28, 7.54, 21.94], [0.93, 7.12, 19.85], [-0.0, 10.32, 19.78], [1.88, 9.02, 18.09], [-1.3, 8.44, 18.1], [1.8, 6.94, 17.83], [5.51, 6.18, 28.03], [4.13, 8.94, 27.89], [-0.68, 1.38, 26.05], [3.44, 6.87, 26.05], [5.51, 6.19, 26.09], [5.51, 6.19, 24.04], [4.13, 8.94, 24.04], [-0.58, 1.37, 22.22], [3.44, 6.88, 22.05], [5.6, 6.22, 21.95], [5.94, 6.63, 19.86], [4.33, 8.94, 20.42], [-1.64, 2.06, 17.9], [3.44, 6.9, 19.05], [5.07, 6.83, 17.83], [0.01, 3.43, 28.03], [-1.37, 6.19, 27.89], [0.7, 5.5, 26.05], [-2.06, 4.12, 26.05], [0.01, 3.44, 26.09], [0.01, 3.44, 24.04], [-1.37, 6.19, 24.04], [0.61, 5.5, 22.22], [-2.06, 4.03, 22.22], [0.01, 3.44, 22.07], [0.01, 3.44, 20.05], [-1.37, 5.99, 20.41], [1.65, 4.83, 17.9], [-1.38, 5.09, 17.9], [0.01, 3.44, 18.03], [-2.74, 8.93, 28.03], [2.76, 4.81, 27.89], [-2.05, 11.0, 26.05], [2.07, 2.75, 26.05], [-2.74, 8.94, 26.09], [-2.74, 8.94, 24.04], [2.76, 4.82, 24.04], [-1.99, 11.07, 21.9], [2.07, 2.84, 22.21], [-2.77, 9.03, 21.94], [-3.19, 9.38, 19.86], [2.58, 4.82, 20.41], [-1.89, 11.62, 18.09], [1.39, 1.8, 17.9], [-3.38, 8.52, 17.82], [-4.12, 4.81, 28.03], [-5.49, 7.56, 27.89], [-3.43, 6.88, 26.05], [0.69, 12.37, 26.05], [-4.12, 4.81, 26.09], [-4.11, 4.81, 24.04], [-5.49, 7.57, 24.04], [-3.43, 6.87, 22.05], [0.77, 12.31, 21.9], [-4.09, 4.71, 21.94], [-3.67, 4.37, 19.86], [-5.5, 7.75, 20.41], [-3.43, 6.88, 19.05], [1.31, 12.2, 18.1], [-3.49, 5.24, 17.83]], "relaxed_positions_A": [[-3.43, 5.15, 6.53], [-1.71, 6.86, 7.48], [-3.43, 3.44, 9.49], [-1.72, 5.15, 10.47], [-1.73, 3.46, 12.42], [0.02, 5.16, 13.36], [-1.64, 5.26, 15.3], [0.2, 6.9, 16.37], [-3.43, 8.58, 6.53], [-1.71, 10.3, 7.48], [-3.43, 6.87, 9.49], [-1.72, 8.59, 10.47], [-1.71, 6.88, 12.42], [0.03, 8.59, 13.39], [-1.62, 8.54, 15.35], [0.0, 10.31, 16.35], [0.0, 1.71, 6.53], [1.73, 3.43, 7.48], [-6.87, 6.87, 9.49], [-5.15, 8.59, 10.47], [-5.16, 6.87, 12.42], [-3.42, 8.57, 13.41], [-5.22, 8.49, 15.3], [-3.42, 10.13, 16.34], [0.0, 5.15, 6.53], [1.73, 6.86, 7.48], [0.0, 3.44, 9.49], [1.72, 5.15, 10.47], [1.73, 3.42, 12.42], [3.45, 5.13, 13.36], [1.8, 5.11, 15.29], [3.44, 6.88, 16.37], [0.0, 8.58, 6.53], [1.73, 10.3, 7.48], [0.0, 6.87, 9.49], [1.72, 8.59, 10.47], [1.74, 6.88, 12.42], [3.43, 8.62, 13.36], [1.78, 8.7, 15.34], [-3.44, 3.62, 16.34], [0.0, 12.02, 6.53], [-5.15, 6.86, 7.48], [0.0, 10.31, 9.49], [-5.15, 5.15, 10.47], [1.71, 10.33, 12.42], [-3.45, 5.18, 13.41], [1.62, 12.09, 15.35], [-3.43, 6.87, 16.36], [3.44, 5.15, 6.53], [5.16, 6.86, 7.48], [-3.43, 10.31, 9.49], [-1.72, 12.03, 10.47], [-1.71, 10.29, 12.42], [-0.02, 12.03, 13.39], [-1.78, 11.93, 15.34], [6.67, 6.85, 16.38], [3.44, 8.58, 6.53], [-1.71, 3.43, 7.48], [3.44, 6.87, 9.49], [-1.72, 1.72, 10.47], [5.15, 6.87, 12.42], [-0.02, 1.71, 13.36], [5.08, 8.64, 15.29], [0.0, 3.44, 16.05], [1.38, 7.55, 28.18], [0.01, 10.31, 28.04], [2.07, 9.62, 26.2], [-0.68, 8.25, 26.2], [1.38, 7.56, 26.23], [1.38, 7.56, 24.19], [0.01, 10.31, 24.19], [2.03, 9.56, 22.06], [-0.74, 8.3, 22.06], [1.31, 7.54, 22.09], [0.99, 7.15, 20.01], [0.0, 10.31, 19.94], [1.88, 9.04, 18.15], [-1.28, 8.47, 18.13], [1.77, 6.95, 17.91], [5.51, 6.18, 28.18], [4.13, 8.93, 28.04], [-0.68, 1.37, 26.2], [3.44, 6.87, 26.2], [5.5, 6.18, 26.23], [5.51, 6.18, 24.19], [4.13, 8.94, 24.19], [-0.61, 1.37, 22.32], [3.44, 6.87, 22.16], [5.58, 6.2, 22.1], [5.88, 6.6, 20.01], [4.26, 8.94, 20.49], [-1.64, 2.04, 17.99], [3.44, 6.89, 19.09], [5.11, 6.8, 17.91], [0.01, 3.43, 28.18], [-1.37, 6.18, 28.04], [0.7, 5.5, 26.2], [-2.06, 4.12, 26.2], [0.01, 3.43, 26.23], [0.01, 3.43, 24.19], [-1.37, 6.19, 24.19], [0.62, 5.5, 22.32], [-2.06, 4.05, 22.33], [0.01, 3.44, 22.19], [0.01, 3.44, 20.16], [-1.38, 6.07, 20.49], [1.65, 4.83, 17.99], [-1.38, 5.08, 17.98], [0.01, 3.44, 18.15], [-2.74, 8.93, 28.18], [2.76, 4.81, 28.04], [-2.05, 11.0, 26.2], [2.07, 2.75, 26.2], [-2.74, 8.93, 26.23], [-2.74, 8.93, 24.19], [2.76, 4.81, 24.19], [-2.01, 11.06, 22.06], [2.07, 2.82, 22.32], [-2.76, 9.01, 22.09], [-3.17, 9.3, 20.02], [2.64, 4.81, 20.48], [-1.88, 11.59, 18.15], [1.39, 1.79, 17.98], [-3.36, 8.57, 17.89], [-4.12, 4.8, 28.18], [-5.49, 7.56, 28.04], [-3.43, 6.87, 26.2], [0.69, 12.37, 26.2], [-4.12, 4.81, 26.23], [-4.12, 4.81, 24.19], [-5.49, 7.56, 24.19], [-3.43, 6.87, 22.16], [0.75, 12.32, 22.06], [-4.1, 4.74, 22.09], [-3.69, 4.44, 20.02], [-5.49, 7.67, 20.49], [-3.43, 6.87, 19.05], [1.29, 12.16, 18.14], [-3.5, 5.18, 17.89]], "largest_force_eV_per_A": 0.067}, "notes_on_the_results": {"warnings": ["TaAs has few states at its Fermi level, which its faces, strain or doping can therefore move, and it's calculated without spin–orbit coupling.", "The crystals have begun to react or mix, and the values include that. These atoms have lost at least half of their shortest bonds to their own crystal, and are bonded to the other: 4 Ti of Ti₃AlC (from C to Ta).", "Alone, the slab of TaAs has rearranged, moving an atom of Ta by 2.1 Å. Its bare levels are that slab's, and the work is measured against it.", "In the joined cell, through much of the slab of Ti₃AlC, some distances between neighbours have changed by about 0.4 Å beyond any strain, so it may no longer have the structure that is named.", "The new slab is one more start, and not a search of the face's reconstructions, and the second joined cell is one more placing. A lower joined cell would have a higher work, and could have another line-up and dipole. The comparison with measurements had each search's own bare slabs and joined cell, so it doesn't test a work that is found this way.", "The pairs of endings were ranked before this one was started again, and another could come first if it were too. The standard errors don't allow for that."]}, "run_times": ["structure search with the learned potential PET-MAD and D3 (139 atoms): 289 s on 16 vCPUs (AMD EPYC).", "r²SCAN+rVV10 relaxation of a slab in our DFT code, 5 runs (64 to 139 atoms): 87 to 469 s each on 16 vCPUs (Intel Xeon).", "r²SCAN+rVV10 single point of a slab in our DFT code, 2 runs (139 atoms): 481 to 753 s each on 60 vCPUs (AMD EPYC, Intel Xeon).", "r²SCAN+rVV10 single point of a slab in our DFT code, 3 runs (64 to 75 atoms): 150 to 207 s each on 16 vCPUs (AMD EPYC, Intel Xeon).", "r²SCAN+rVV10 single point of a slab in our DFT code, 2 runs (139 atoms): 316 to 386 s each on 32 vCPUs (Intel Xeon).", "r²SCAN+rVV10 single point of a slab in our DFT code, 3 runs (64 to 75 atoms): 97 to 151 s each on 16 vCPUs (AMD EPYC, Intel Xeon).", "r²SCAN+rVV10 relaxation of a slab in our DFT code (64 atoms): 107 s on 8 vCPUs (AMD EPYC).", "search of a film's placings with the learned potential PET-MAD and D3 (139 atoms): 69 s on 16 vCPUs (AMD EPYC).", "r²SCAN+rVV10 relaxation of a slab in our DFT code (139 atoms): 378 s on 16 vCPUs (Intel Xeon)."]}